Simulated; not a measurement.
{"formula": "CoPdPt3", "space_group": "C2/m", "property": "plasma frequency and Fermi velocity", "method": {"name": "r²SCAN", "program": "The DFT code and BoltzTraP2 26.3.1", "known_error": "In our tests on 28 metals, its plasma frequencies missed the measured ones by 13% in the median and were mostly too high, most of all in the magnets Fe and FeSn, at 1.7 and 2.6 times the measured."}, "notes": ["BoltzTraP2 interpolated the bands from 4509 irreducible k-points. The sums over the Fermi surface are at 300 K, without spin–orbit coupling. The plasma frequency is Drude's, unscreened. All electrons are taken to have one mean free path λ, which isn't calculated. Correlations that make electrons heavier are left out.", "These are the figures of the magnetic order that is given, and can change much with that order.", "The remaining notes are on the crystal's structure and ground state.", "r²SCAN puts the magnetic metals Cr, Fe and Co too low in energy beside many of their compounds, so one that has been made can seem unstable, most of all where that element is among its competing phases.", "r²SCAN can give a metal moments that are too large, or that the real one lacks, and can choose the wrong order."], "caution": "The crystal's structure or ground state is in some doubt; see the notes after the results.", "structure": {"cell": {"a": 19.565, "b": 2.738, "c": 5.508, "beta": 98.59}, "sites": [["Co", "4i", 0.0987, 0, 0.0492], ["Pd", "4i", 0.3034, 0, 0.6546], ["Pt", "4i", 0.1002, 0, 0.5569], ["Pt", "4i", 0.3014, 0, 0.144], ["Pt", "4i", 0.4982, 0, 0.758]], "relaxed_in": "r²SCAN", "starting_structure": "a calculated one from the Alexandria database"}, "values": {"plasma_frequency_eV": 4.23, "rms_fermi_velocity_1e5_m_per_s": 3.18, "resistivity_times_mean_free_path_1e-16_ohm_m2": 10.0, "lowest_plasma_frequency_eV": 2.68, "highest_plasma_frequency_eV": 6.06, "resistivity_times_mean_free_path_along_best_axis_1e-16_ohm_m2": 5.44, "resistivity_times_mean_free_path_along_worst_axis_1e-16_ohm_m2": 20.9}, "ground_state": {"method": "r²SCAN", "program": "dft", "energy_above_hull_meV_per_atom": 33, "magnetic_order": "antiferromagnetic", "kind_of_order_is_decided_in_this_method": false}, "notes_on_the_results": {"notes": ["The plasma frequency is 6.06 eV along b, 3.15 at 17° from the normal to the ab plane and 2.68 at 17° from a, with a root mean square of 4.23. On their own k-mesh, these sums have 0.99 states per eV and atom at the Fermi level.", "The resistivity times λ is 5.44 × 10⁻¹⁶ Ω m² along b, 14.7 at 9° from the normal to the ab plane and 20.9 at 9° from a, with a harmonic mean of 10.0.", "The remaining notes are on the crystal's structure and ground state.", "The magnetic order is undecided, since the lowest states are too close to rank with confidence."]}, "run_times": {"this_property": ["r²SCAN single point with band energies, 40 runs (20 atoms, 400 k-points, spin-polarised): from 86 s (bands at 96 k-points) to 2.5 min (bands at 226 k-points) on 16 vCPUs (AMD EPYC), summing to 83 min.", "BoltzTraP2, band interpolation and Boltzmann transport, 4 runs (20 atoms): from 8 s (58 bands, 208 irreducible k-points) to 39 s (58 bands, 1,557 irreducible k-points) on 4 vCPUs (AMD EPYC), summing to 68 s.", "BoltzTraP2, band interpolation and Boltzmann transport (20 atoms, 58 bands, 4,509 irreducible k-points): 72 s on 32 vCPUs (Intel Xeon).", "Together these used 23 vCPU-hours."]}}